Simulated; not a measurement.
{"material": "Ti₅Si₃ on AlGaN₂(000-1)", "family": "contacts to nitride semiconductors", "design": {"semiconductor": "AlGaN2", "face": "(000-1)", "contact": "Ti5Si3"}, "name": "Ti₅Si₃ on AlGaN₂(000-1)", "semiconductor": "AlGaN2", "semiconductor_face": "(000-1)", "contact": "Ti5Si3", "contact_structure": "Mn₅Si₃ type", "contact_space_group": "P6_3/mcm", "spin": "none, so any magnetic order is left out", "terminating_element": null, "segregated_element": null, "method": "Periodic cells of alternating semiconductor and contact, each with two interfaces and its own orientation of the contact, which takes the strain. The learned potential PET-MAD chose each cell's endings and arrangement. Our DFT code then relaxed all but the semiconductor's middle in r²SCAN (PAW, 480 eV). A barrier joins r²SCAN's Fermi level to the bulk's HSE06 band edges through the electrostatic potential in that middle, with spin–orbit coupling in the valence edge. It is the named face's, and the interface energy is the mean of that face's and the opposite one's. The interface energy is against the bulk semiconductor and the strained contact, whose strain energy is the learned potential's, at the chemical potentials given, which are in the middle of any range that is left free, and against the pure element for any added atoms. That with no reservoir has each cell at the potentials that favour it least, of those that the two crystals allow with the difference between the two mixed elements held as given. A relaxation has settled once its forces are under 0.12 eV/Å and the next step promises under 0.03 eV, or once they are under 0.35 eV/Å and two steps have gained under 0.03 eV.", "check_against_measurements": {"summary": "This method failed its comparison with measurements on such contacts. Against published electron barriers of 13 contacts on GaN and AlN, it was 1.16 eV off (root mean square), though studies of n-type and p-type layers differ by more than that among themselves. Within one study, the difference between two contacts was 1.00 eV off, which is worse than the 0.42 eV of predicting none. AlGaN₂, BN, most compounds and interface energies are unchecked. That comparison came before the search was made to favour stoichiometric faces, and a rerun of most of its cases was still worse than predicting none. The calculated gaps of GaN and AlN are 3.15 and 5.61 eV, against a measured 3.43 (Liu et al., MRS Proceedings) and 6.02 (Physical Review B 82, 075208, 2010). So these values are this method's, and aren't known to be a real contact's.", "properties": {}}, "notes": ["with one cell, the barrier is that of the arrangement found, and another search could give a different one", "across this face the ordered alloy is a stack of pure planes, and each face is tried with only three of its four endings, so which parent compound's layer the contact meets, and a surplus of up to a plane, needn't be a preference", "on this polar face the barrier is rough, as the potential's slope in the semiconductor's middle is followed in a straight line to the face", "every interface is clean and at 0 K; the search lets the outer 3 to 4 Å of each crystal mix, which for a reactive metal can take up most or all of the contact, as that may be only 11 Å thick", "the search is short and can miss the lowest arrangement, and the barriers have no image lowering or band bending", "the k-mesh is shifted to leave out the zone's centre, so states at a band's very edge aren't sampled; a negative barrier means that the Fermi level lies in the band, and its size is rough", "VASP supplied the band edges' small steps from the k-mesh to the true extrema, and the spin–orbit shift", "the two mixed elements' chemical potentials differ as the energies of formation of AlN and GaN do, or as nearly as the contact allows", "in choosing the cells, any more or less N than a stoichiometric face has was priced at whichever end of the semiconductor's range of chemical potentials favours it least", "AlGaN₂ is an ordered crystal, which stands for the alloy with equal parts", "the search could add or remove outer atoms, so the element that meets the contact needn't be the one that usually ends this face"], "caution": "Some of these results are doubtful; see the notes after them.", "electron_barrier_eV": 1.45, "hole_barrier_eV": 2.74, "hse06_band_gap_eV": 4.18, "interface_energy_J_per_m2": 0.09, "interface_energy_with_no_reservoir_J_per_m2": 1.25, "values_are": "means over the cells", "cells_without_a_result": 0, "barrier_standard_error_eV": 0.27, "barrier_standard_error_is": "from the 0.27 eV by which such a contact's cells usually scatter", "chemical_potentials_against_the_elements_eV": {"Al": -2.6, "Ga": -0.65, "N": -0.65, "Ti": -0.65, "Si": -1.08}, "cells": [{"contact_face": "(11-20)", "contact_strains_percent": [6.6, -2.4], "area_angstrom2": 68.5, "formula": "Al32Ga33N73Si19Ti39", "electron_barrier_eV": 1.45, "hole_barrier_eV": 2.74, "interface_energy_J_per_m2": 0.09, "rough_electron_barrier_at_the_opposite_face_eV": 0.65, "k_mesh": [6, 2, 1], "largest_force_eV_per_angstrom": 0.085, "relaxation_settled": true, "thickest_mixed_layer_angstrom": 1.5, "contact_atoms": 58, "contact_atoms_over_3.6_angstrom_from_the_semiconductors": 24, "structure_from_the_learned_potential": {"lattice_angstrom": [[4.718, 2.724, 0.0], [-6.291, 10.896, 0.0], [2.963, -1.922, 35.19]], "species": ["Si", "Si", "Ti", "Ti", "Si", "Si", "Ti", "Ti", "Si", "N", "Ti", "Ti", "N", "Ti", "Ti", "Si", "Ti", "N", "N", "Ti", "N", "N", "Ti", "N", "N", "N", "N", "Ga", "Ga", "Ga", "Ga", "N", "Ga", "Ga", "Ga", "N", "N", "N", "N", "N", "Ga", "Al", "Al", "Al", "Al", "Al", "Al", "Al", "Al", "N", "N", "N", "N", "N", "N", "N", "N", "Ga", "Ga", "Ga", "Ga", "Ga", "Ga", "Ga", "Ga", "N", "N", "N", "N", "N", "N", "N", "N", "Al", "Al", "Al", "Al", "Al", "Al", "Al", "Al", "N", "N", "N", "N", "N", "N", "N", "N", "Ga", "Ga", "Ga", "Ga", "Ga", "Ga", "Ga", "Ga", "N", "N", "N", "N", "N", "N", "N", "N", "Al", "Al", "Al", "Al", "Al", "Al", "Al", "Al", "N", "N", "N", "N", "N", "N", "N", "N", "Ga", "Ga", "Ga", "Ga", "Ga", "Ga", "Ga", "Ga", "N", "N", "N", "N", "N", "N", "N", "N", "Al", "Al", "Al", "Al", "Al", "Al", "Al", "Al", "N", "N", "N", "N", "N", "N", "N", "N", "Ti", "Ti", "Ga", "Ti", "Ti", "Ti", "Ti", "N", "Si", "Ti", "Ti", "Si", "Si", "Ti", "Ti", "Si", "Si", "Ti", "Ti", "Si", "Ti", "Ti", "Ti", "Ti", "Si", "Ti", "Ti", "Si", "Si", "Ti", "Ti", "Si", "Si", "Ti", "Ti", "Si", "Ti", "Ti", "Ti", "Ti", "Si", "Ti", "Ti"], "cartesian_positions_angstrom": [[0.684, 1.458, -13.483], [-3.108, 8.037, -13.486], [-4.57, 10.073, -13.196], [1.319, 6.208, -13.197], [2.563, 4.004, -12.899], [0.023, 8.379, -12.9], [-0.443, 3.446, -12.234], [-1.948, 6.067, -12.232], [-2.222, 11.425, -12.0], [-5.361, 9.618, -11.351], [-4.492, 7.762, -11.206], [-0.239, 0.4, -11.2], [-2.371, 4.08, -11.492], [-1.89, 8.775, -11.161], [1.937, 2.145, -11.166], [-4.013, 10.396, -10.533], [1.916, 4.826, -10.585], [-1.369, 6.618, -10.176], [0.334, 3.664, -10.18], [0.421, 7.41, -10.584], [3.11, 3.479, -9.885], [-0.145, 9.12, -9.889], [-1.274, 4.706, -10.017], [-3.303, 9.041, -9.798], [-4.831, 11.687, -9.796], [1.576, 8.206, -7.328], [3.179, 5.431, -7.326], [3.155, 3.606, -7.977], [-0.017, 9.1, -7.98], [-3.148, 9.058, -7.914], [-4.737, 11.812, -7.912], [0.002, 5.447, -7.385], [1.607, 6.371, -8.12], [-1.586, 6.446, -7.942], [0.073, 3.572, -7.941], [1.603, 2.71, -7.266], [-1.569, 8.203, -7.268], [-3.176, 10.877, -7.26], [-0.008, 0.016, -7.24], [-4.706, 8.154, -7.24], [-1.578, 11.799, -7.507], [0.029, 10.864, -5.326], [-3.174, 10.877, -5.331], [1.584, 8.162, -5.406], [-1.558, 8.164, -5.363], [3.143, 5.46, -5.405], [0.002, 5.448, -5.421], [-0.012, 0.038, -5.326], [1.574, 2.738, -5.362], [-1.574, 11.801, -4.86], [-4.72, 11.811, -4.81], [0.012, 9.063, -4.816], [-3.138, 9.072, -4.81], [1.568, 6.352, -4.854], [-1.567, 6.347, -4.844], [3.137, 3.649, -4.815], [-0.004, 3.639, -4.843], [-1.573, 11.804, -2.846], [-4.718, 11.804, -2.846], [0.0, 9.08, -2.846], [-3.145, 9.08, -2.846], [1.573, 6.356, -2.846], [-1.573, 6.356, -2.846], [3.145, 3.632, -2.846], [0.0, 3.632, -2.846], [0.0, 10.896, -2.178], [-3.145, 10.896, -2.178], [1.573, 8.172, -2.178], [-1.573, 8.172, -2.178], [3.145, 5.448, -2.178], [0.0, 5.448, -2.178], [0.0, 0.0, -2.178], [1.573, 2.724, -2.178], [0.0, 10.896, -0.286], [-3.145, 10.896, -0.286], [1.573, 8.172, -0.286], [-1.573, 8.172, -0.286], [3.145, 5.448, -0.286], [0.0, 5.448, -0.286], [0.0, 0.0, -0.286], [1.573, 2.724, -0.286], [-1.573, 11.804, 0.286], [-4.718, 11.804, 0.286], [0.0, 9.08, 0.286], [-3.145, 9.08, 0.286], [1.573, 6.356, 0.286], [-1.573, 6.356, 0.286], [3.145, 3.632, 0.286], [0.0, 3.632, 0.286], [-1.573, 11.804, 2.252], [-4.718, 11.804, 2.252], [0.0, 9.08, 2.252], [-3.145, 9.08, 2.252], [1.573, 6.356, 2.252], [-1.573, 6.356, 2.252], [3.145, 3.632, 2.252], [0.0, 3.632, 2.252], [0.0, 10.896, 2.919], [-3.145, 10.896, 2.919], [1.573, 8.172, 2.919], [-1.573, 8.172, 2.919], [3.145, 5.448, 2.919], [0.0, 5.448, 2.919], [0.0, 0.0, 2.919], [1.573, 2.724, 2.919], [-0.0, 10.894, 4.796], [-3.146, 10.9, 4.8], [1.571, 8.172, 4.796], [-1.569, 8.174, 4.813], [3.147, 5.447, 4.81], [0.003, 5.445, 4.8], [-0.0, 0.002, 4.81], [1.577, 2.726, 4.804], [-1.57, 11.8, 5.394], [-4.718, 11.808, 5.397], [0.009, 9.085, 5.404], [-3.156, 9.085, 5.379], [1.57, 6.36, 5.394], [-1.574, 6.345, 5.379], [3.144, 3.631, 5.412], [0.004, 3.63, 5.396], [-1.577, 6.326, 7.315], [-3.174, 9.093, 7.316], [1.568, 6.376, 7.338], [-1.559, 11.792, 7.339], [0.012, 3.628, 7.343], [1.574, 0.922, 7.343], [0.018, 9.092, 7.361], [3.139, 3.63, 7.373], [-1.594, 8.161, 7.905], [0.008, 5.448, 8.023], [-3.143, 10.906, 8.023], [-1.583, 2.75, 8.018], [-6.275, 10.877, 8.018], [-3.136, 5.45, 8.082], [1.563, 2.72, 8.075], [-4.713, 8.181, 8.082], [-1.627, 8.141, 9.72], [-0.001, 5.437, 9.882], [-3.157, 10.903, 9.882], [-1.59, 2.772, 9.876], [-6.26, 10.86, 9.875], [-3.117, 5.491, 9.985], [1.567, 2.723, 9.974], [-4.668, 8.178, 9.986], [3.184, 3.657, 10.352], [-0.107, 9.02, 10.448], [-3.075, 9.105, 10.516], [-1.516, 6.406, 10.518], [-0.022, 3.654, 10.548], [-4.713, 11.776, 10.549], [1.529, 6.364, 10.629], [-1.59, 11.764, 10.628], [-0.343, 7.356, 12.015], [-1.669, 9.644, 12.015], [3.738, 3.969, 12.179], [-0.275, 3.925, 12.574], [-4.603, 11.425, 12.576], [-1.983, 12.301, 12.629], [1.798, 5.752, 12.631], [0.009, 9.087, 13.083], [1.952, 2.946, 13.553], [-2.902, 5.722, 13.736], [-4.362, 8.247, 13.737], [-2.72, 10.415, 14.224], [-0.205, 6.058, 14.226], [-0.384, 1.595, 14.57], [-1.204, 8.386, 14.646], [-5.428, 10.32, 14.923], [-1.641, 3.76, 14.926], [1.097, 4.242, 15.56], [2.655, 1.557, 15.559], [-3.612, 6.996, 15.82], [-1.406, 5.85, 16.527], [-3.502, 9.481, 16.526], [-1.163, 10.879, 16.405], [0.976, 7.174, 16.407], [-1.224, 8.374, 17.299], [0.266, 0.162, 17.316], [-1.302, 2.869, 17.318], [-3.167, 11.65, 17.918], [0.637, 5.05, 17.919], [-3.563, 7.021, 18.39], [1.833, 2.874, 18.296], [-2.425, 4.812, 18.711], [-4.909, 9.112, 18.712], [-2.047, 9.706, 19.302], [-0.476, 6.998, 19.302], [-0.577, 1.481, 19.326], [-4.602, 11.322, 20.122], [-0.359, 3.973, 20.125], [1.933, 5.413, 20.166], [-2.207, 12.582, 20.171], [1.93, 2.928, 20.893], [-3.054, 5.57, 21.08], [-4.566, 8.184, 21.079]]}, "structure_relaxed_in_r2scan": {"lattice_angstrom": [[4.718, 2.724, 0.0], [-6.291, 10.896, 0.0], [2.951, -1.928, 35.221]], "species": ["Si", "Si", "Ti", "Ti", "Si", "Si", "Ti", "Ti", "Si", "N", "Ti", "Ti", "N", "Ti", "Ti", "Si", "Ti", "N", "N", "Ti", "N", "N", "Ti", "N", "N", "N", "N", "Ga", "Ga", "Ga", "Ga", "N", "Ga", "Ga", "Ga", "N", "N", "N", "N", "N", "Ga", "Al", "Al", "Al", "Al", "Al", "Al", "Al", "Al", "N", "N", "N", "N", "N", "N", "N", "N", "Ga", "Ga", "Ga", "Ga", "Ga", "Ga", "Ga", "Ga", "N", "N", "N", "N", "N", "N", "N", "N", "Al", "Al", "Al", "Al", "Al", "Al", "Al", "Al", "N", "N", "N", "N", "N", "N", "N", "N", "Ga", "Ga", "Ga", "Ga", "Ga", "Ga", "Ga", "Ga", "N", "N", "N", "N", "N", "N", "N", "N", "Al", "Al", "Al", "Al", "Al", "Al", "Al", "Al", "N", "N", "N", "N", "N", "N", "N", "N", "Ga", "Ga", "Ga", "Ga", "Ga", "Ga", "Ga", "Ga", "N", "N", "N", "N", "N", "N", "N", "N", "Al", "Al", "Al", "Al", "Al", "Al", "Al", "Al", "N", "N", "N", "N", "N", "N", "N", "N", "Ti", "Ti", "Ga", "Ti", "Ti", "Ti", "Ti", "N", "Si", "Ti", "Ti", "Si", "Si", "Ti", "Ti", "Si", "Si", "Ti", "Ti", "Si", "Ti", "Ti", "Ti", "Ti", "Si", "Ti", "Ti", "Si", "Si", "Ti", "Ti", "Si", "Si", "Ti", "Ti", "Si", "Ti", "Ti", "Ti", "Ti", "Si", "Ti", "Ti"], "cartesian_positions_angstrom": [[0.618, 1.423, -13.537], [-3.176, 7.996, -13.537], [-4.549, 10.085, -13.17], [1.336, 6.22, -13.253], [2.547, 3.994, -12.929], [0.014, 8.381, -12.929], [-0.493, 3.407, -12.226], [-2.014, 6.041, -12.226], [-2.234, 11.422, -12.056], [-5.46, 9.56, -11.312], [-4.531, 7.756, -11.233], [-0.267, 0.37, -11.233], [-2.454, 4.031, -11.494], [-1.952, 8.815, -11.236], [1.939, 2.076, -11.235], [-4.047, 10.375, -10.61], [1.884, 4.756, -10.65], [-1.344, 6.544, -10.071], [0.278, 3.735, -10.072], [0.342, 7.426, -10.649], [3.108, 3.484, -9.896], [-0.146, 9.122, -9.897], [-1.383, 4.649, -10.006], [-3.325, 9.043, -9.813], [-4.84, 11.667, -9.813], [1.579, 8.221, -7.307], [3.191, 5.429, -7.307], [3.15, 3.614, -7.993], [-0.013, 9.092, -7.994], [-3.149, 9.057, -7.945], [-4.74, 11.812, -7.945], [0.006, 5.451, -7.35], [1.603, 6.373, -8.097], [-1.571, 6.443, -7.981], [0.077, 3.59, -7.981], [1.601, 2.708, -7.264], [-1.572, 8.204, -7.264], [-3.174, 10.879, -7.263], [-0.008, 0.011, -7.24], [-4.712, 8.159, -7.24], [-1.58, 11.8, -7.566], [0.021, 10.869, -5.342], [-3.173, 10.88, -5.348], [1.586, 8.171, -5.412], [-1.561, 8.166, -5.379], [3.151, 5.46, -5.412], [0.006, 5.451, -5.428], [-0.012, 0.031, -5.342], [1.573, 2.737, -5.379], [-1.576, 11.802, -4.831], [-4.721, 11.811, -4.8], [0.008, 9.069, -4.802], [-3.141, 9.074, -4.8], [1.575, 6.357, -4.833], [-1.564, 6.354, -4.82], [3.14, 3.645, -4.802], [0.003, 3.64, -4.819], [-1.573, 11.804, -2.846], [-4.718, 11.804, -2.846], [0.0, 9.08, -2.846], [-3.145, 9.08, -2.846], [1.573, 6.356, -2.846], [-1.573, 6.356, -2.846], [3.145, 3.632, -2.846], [0.0, 3.632, -2.846], [0.0, 10.896, -2.178], [-3.145, 10.896, -2.178], [1.573, 8.172, -2.178], [-1.573, 8.172, -2.178], [3.145, 5.448, -2.178], [0.0, 5.448, -2.178], [0.0, 0.0, -2.178], [1.573, 2.724, -2.178], [0.0, 10.896, -0.286], [-3.145, 10.896, -0.286], [1.573, 8.172, -0.286], [-1.573, 8.172, -0.286], [3.145, 5.448, -0.286], [0.0, 5.448, -0.286], [0.0, 0.0, -0.286], [1.573, 2.724, -0.286], [-1.573, 11.804, 0.286], [-4.718, 11.804, 0.286], [0.0, 9.08, 0.286], [-3.145, 9.08, 0.286], [1.573, 6.356, 0.286], [-1.573, 6.356, 0.286], [3.145, 3.632, 0.286], [0.0, 3.632, 0.286], [-1.573, 11.804, 2.252], [-4.718, 11.804, 2.252], [0.0, 9.08, 2.252], [-3.145, 9.08, 2.252], [1.573, 6.356, 2.252], [-1.573, 6.356, 2.252], [3.145, 3.632, 2.252], [0.0, 3.632, 2.252], [0.0, 10.896, 2.919], [-3.145, 10.896, 2.919], [1.573, 8.172, 2.919], [-1.573, 8.172, 2.919], [3.145, 5.448, 2.919], [0.0, 5.448, 2.919], [0.0, 0.0, 2.919], [1.573, 2.724, 2.919], [0.002, 10.896, 4.806], [-3.145, 10.901, 4.811], [1.574, 8.173, 4.806], [-1.569, 8.174, 4.824], [3.15, 5.447, 4.821], [0.005, 5.446, 4.81], [0.002, 0.004, 4.821], [1.58, 2.729, 4.817], [-1.567, 11.802, 5.383], [-4.715, 11.81, 5.387], [0.012, 9.087, 5.389], [-3.153, 9.088, 5.371], [1.574, 6.362, 5.383], [-1.57, 6.346, 5.371], [3.149, 3.634, 5.409], [0.007, 3.632, 5.387], [-1.571, 6.327, 7.326], [-3.17, 9.096, 7.326], [1.576, 6.377, 7.342], [-1.553, 11.796, 7.343], [0.018, 3.631, 7.35], [1.581, 0.924, 7.35], [0.023, 9.093, 7.362], [3.151, 3.635, 7.394], [-1.584, 8.165, 7.882], [0.018, 5.451, 8.0], [-3.134, 10.911, 8.0], [-1.574, 2.757, 8.006], [-6.263, 10.879, 8.006], [-3.136, 5.451, 8.055], [1.57, 2.723, 8.048], [-4.711, 8.179, 8.055], [-1.628, 8.14, 9.719], [0.006, 5.444, 9.885], [-3.146, 10.903, 9.885], [-1.579, 2.777, 9.895], [-6.248, 10.865, 9.895], [-3.117, 5.49, 9.987], [1.578, 2.727, 9.974], [-4.668, 8.176, 9.987], [3.194, 3.66, 10.306], [-0.098, 9.023, 10.427], [-3.079, 9.102, 10.455], [-1.521, 6.402, 10.455], [-0.002, 3.663, 10.524], [-4.692, 11.787, 10.524], [1.54, 6.367, 10.604], [-1.58, 11.771, 10.604], [-0.37, 7.367, 11.98], [-1.669, 9.616, 11.98], [3.724, 3.966, 12.156], [-0.266, 3.889, 12.544], [-4.628, 11.446, 12.544], [-1.978, 12.302, 12.627], [1.802, 5.755, 12.627], [-0.043, 9.055, 13.092], [1.977, 2.957, 13.552], [-2.984, 5.674, 13.761], [-4.441, 8.199, 13.761], [-2.764, 10.385, 14.203], [-0.252, 6.034, 14.203], [-0.287, 1.65, 14.554], [-1.232, 8.369, 14.658], [-5.418, 10.348, 14.917], [-1.611, 3.753, 14.917], [1.106, 4.253, 15.554], [2.664, 1.556, 15.554], [-3.745, 6.918, 15.817], [-1.457, 5.879, 16.497], [-3.501, 9.419, 16.497], [-1.213, 10.896, 16.388], [0.966, 7.122, 16.388], [-1.166, 8.406, 17.292], [0.222, 0.126, 17.327], [-1.353, 2.853, 17.327], [-3.259, 11.611, 17.904], [0.562, 4.992, 17.904], [-3.557, 7.027, 18.355], [1.768, 2.837, 18.315], [-2.419, 4.827, 18.71], [-4.893, 9.111, 18.71], [-2.061, 9.712, 19.28], [-0.483, 6.979, 19.28], [-0.678, 1.424, 19.32], [-4.661, 11.332, 20.135], [-0.38, 3.917, 20.135], [1.876, 5.42, 20.164], [-2.232, 12.535, 20.164], [1.941, 2.937, 20.933], [-3.096, 5.555, 21.071], [-4.601, 8.161, 21.071]]}}], "notes_on_the_results": {"notes": ["in cell 1 one or more of the contact's atoms have at least four N neighbours, as in their nitride, which the mixed layer's thickness can miss; the barrier is that of this reacted interface", "in cell 1 the two interfaces together hold much more N than the semiconductor's formula gives, as the search could add and remove atoms; a real contact with less N to draw on could have another barrier", "the search could add or remove atoms at the chemical potentials given, as if from a reservoir, and the interface energy includes what that gained; had the two crystals been their only source, with pure elements left over or the alloy's proportions shifted, the same cells would give 1.25 J/m², or less if those elements reacted in turn"]}, "run_times": ["structure search with the learned potential PET-MAD (196 atoms): 951 s on 16 vCPUs (AMD EPYC).", "r²SCAN relaxation in our DFT code (196 atoms): 565 s on 16 vCPUs (AMD EPYC).", "r²SCAN single point in our DFT code (196 atoms): 940 s on 16 vCPUs (AMD EPYC)."]}